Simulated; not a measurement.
{"formula": "RbY(SeO3)Cl2", "space_group": "P-1", "property": "infrared spectrum", "method": {"name": "r²SCAN, from the harmonic vibrations at Γ and the Born charges", "program": "dft", "known_error": "In our tests of r²SCAN on 200 measured infrared and Raman lines of 41 crystals, half of the frequencies were within 1.6% and nine in ten within 7%, soft ones worst, but no intensity was compared with a measurement."}, "notes": ["By symmetry, the optical modes are 24Ag, seen in Raman spectra alone; and 21Au, seen in infrared spectra alone.", "Only a few kinds of bond are examined in naming a mode's motion, so it may also stretch others.", "The lines are at their harmonic, transverse frequencies. Stability away from Γ wasn't calculated. Intensities are areas, averaged over directions and for a mole of the formula as it's written. A relative one has the largest as 100, and is null where symmetry forbids the line. Only the main shares of the kinetic energy are given.", "The remaining notes are on the crystal's structure and ground state.", "The gap in r²SCAN is typically 20 to 30% too narrow, by our tests."], "structure": {"cell": {"a": 6.585, "b": 6.991, "c": 8.833, "alpha": 80.98, "beta": 74.71, "gamma": 88.88}, "sites": [["Rb", "2i", 0.2349, 0.2188, 0.3847], ["Y", "2i", 0.1399, 0.7529, 0.9804], ["Se", "2i", 0.3689, 0.2601, 0.9117], ["Cl", "2i", 0.1048, 0.6875, 0.2889], ["Cl", "2i", 0.2438, 0.8293, 0.6654], ["O", "2i", 0.1829, 0.0765, 0.985], ["O", "2i", 0.1858, 0.4301, 0.9708], ["O", "2i", 0.4969, 0.7592, 0.9499]], "relaxed_in": "r²SCAN", "starting_structure": "a calculated one from the Materials Cloud three-dimensional crystals database, as copied in the data set Massive Atomic Diversity"}, "values": {"infrared_active_lines": 21, "strongest_line_cm-1": 670, "its_intensity_km_per_mol": 975, "total_intensity_km_per_mol": 3391, "highest_polar_longitudinal_frequency_cm-1": 861, "lines": [{"frequency_cm-1": 37, "symmetry": "Au", "relative_intensity": 0, "raman_active": false, "kinetic_energy": "Rb 68%"}, {"frequency_cm-1": 37, "symmetry": "Ag", "relative_intensity": null, "raman_active": true, "kinetic_energy": "Rb 81%"}, {"frequency_cm-1": 53, "symmetry": "Au", "relative_intensity": 0, "raman_active": false, "kinetic_energy": "Rb 51%, Cl 17%"}, {"frequency_cm-1": 55, "symmetry": "Ag", "relative_intensity": null, "raman_active": true, "kinetic_energy": "Rb 83%"}, {"frequency_cm-1": 59, "symmetry": "Au", "relative_intensity": 0, "raman_active": false, "kinetic_energy": "Cl 63%, O 24%"}, {"frequency_cm-1": 61, "symmetry": "Ag", "relative_intensity": null, "raman_active": true, "kinetic_energy": "Cl 68%, O 15%"}, {"frequency_cm-1": 65, "symmetry": "Ag", "relative_intensity": null, "raman_active": true, "kinetic_energy": "Rb 56%, Se 15%"}, {"frequency_cm-1": 73, "symmetry": "Au", "relative_intensity": 3, "raman_active": false, "kinetic_energy": "Cl 40%, Rb 30%"}, {"frequency_cm-1": 73, "symmetry": "Ag", "relative_intensity": null, "raman_active": true, "kinetic_energy": "Cl 63%"}, {"frequency_cm-1": 83, "symmetry": "Au", "relative_intensity": 5, "raman_active": false, "kinetic_energy": "Cl 48%, Rb 37%"}, {"frequency_cm-1": 86, "symmetry": "Ag", "relative_intensity": null, "raman_active": true, "kinetic_energy": "Cl 44%, Se 28%"}, {"frequency_cm-1": 96, "symmetry": "Ag", "relative_intensity": null, "raman_active": true, "kinetic_energy": "Cl 46%, Se 26%"}, {"frequency_cm-1": 99, "symmetry": "Au", "relative_intensity": 3, "raman_active": false, "kinetic_energy": "Cl 66%, Rb 16%"}, {"frequency_cm-1": 105, "symmetry": "Ag", "relative_intensity": null, "raman_active": true, "kinetic_energy": "Cl 36%, Y 29%, Se 17%"}, {"frequency_cm-1": 109, "symmetry": "Ag", "relative_intensity": null, "raman_active": true, "kinetic_energy": "Cl 55%, Se 17%"}, {"frequency_cm-1": 119, "symmetry": "Ag", "relative_intensity": null, "raman_active": true, "kinetic_energy": "Cl 57%, Rb 16%"}, {"frequency_cm-1": 120, "symmetry": "Au", "relative_intensity": 6, "raman_active": false, "kinetic_energy": "Cl 76%, Rb 19%"}, {"frequency_cm-1": 129, "symmetry": "Ag", "relative_intensity": null, "raman_active": true, "kinetic_energy": "O 82%", "motion": "turns SeO₃ groups"}, {"frequency_cm-1": 137, "symmetry": "Ag", "relative_intensity": null, "raman_active": true, "kinetic_energy": "Y 44%, Se 24%, Cl 22%"}, {"frequency_cm-1": 138, "symmetry": "Au", "relative_intensity": 0, "raman_active": false, "kinetic_energy": "Se 31%, Cl 29%, O 23%"}, {"frequency_cm-1": 147, "symmetry": "Au", "relative_intensity": 0, "raman_active": false, "kinetic_energy": "O 38%, Cl 37%, Se 17%"}, {"frequency_cm-1": 186, "symmetry": "Au", "relative_intensity": 13, "raman_active": false, "kinetic_energy": "O 47%, Y 39%"}, {"frequency_cm-1": 197, "symmetry": "Ag", "relative_intensity": null, "raman_active": true, "kinetic_energy": "O 46%, Y 28%, Se 23%"}, {"frequency_cm-1": 199, "symmetry": "Ag", "relative_intensity": null, "raman_active": true, "kinetic_energy": "Y 55%, O 36%"}, {"frequency_cm-1": 205, "symmetry": "Au", "relative_intensity": 0, "raman_active": false, "kinetic_energy": "O 57%, Se 16%", "motion": "turns SeO₃ groups"}, {"frequency_cm-1": 224, "symmetry": "Au", "relative_intensity": 3, "raman_active": false, "kinetic_energy": "Cl 93%"}, {"frequency_cm-1": 238, "symmetry": "Ag", "relative_intensity": null, "raman_active": true, "kinetic_energy": "Cl 83%"}, {"frequency_cm-1": 246, "symmetry": "Au", "relative_intensity": 35, "raman_active": false, "kinetic_energy": "Y 47%, O 32%", "motion": "stretches Y–O"}, {"frequency_cm-1": 247, "symmetry": "Ag", "relative_intensity": null, "raman_active": true, "kinetic_energy": "Cl 53%, Y 41%"}, {"frequency_cm-1": 252, "symmetry": "Au", "relative_intensity": 30, "raman_active": false, "kinetic_energy": "Y 45%, Cl 41%"}, {"frequency_cm-1": 263, "symmetry": "Ag", "relative_intensity": null, "raman_active": true, "kinetic_energy": "O 51%, Cl 21%, Y 16%"}, {"frequency_cm-1": 267, "symmetry": "Ag", "relative_intensity": null, "raman_active": true, "kinetic_energy": "O 65%, Y 23%", "motion": "stretches Y–O"}, {"frequency_cm-1": 292, "symmetry": "Au", "relative_intensity": 9, "raman_active": false, "kinetic_energy": "O 74%, Y 16%", "motion": "stretches Y–O"}, {"frequency_cm-1": 324, "symmetry": "Au", "relative_intensity": 10, "raman_active": false, "kinetic_energy": "O 94%", "motion": "bends SeO₃ groups"}, {"frequency_cm-1": 385, "symmetry": "Ag", "relative_intensity": null, "raman_active": true, "kinetic_energy": "O 90%", "motion": "bends SeO₃ groups"}, {"frequency_cm-1": 442, "symmetry": "Ag", "relative_intensity": null, "raman_active": true, "kinetic_energy": "O 82%, Se 17%", "motion": "bends SeO₃ groups"}, {"frequency_cm-1": 456, "symmetry": "Au", "relative_intensity": 7, "raman_active": false, "kinetic_energy": "O 84%, Se 15%", "motion": "bends SeO₃ groups"}, {"frequency_cm-1": 493, "symmetry": "Au", "relative_intensity": 40, "raman_active": false, "kinetic_energy": "O 77%, Se 23%", "motion": "bends SeO₃ groups"}, {"frequency_cm-1": 495, "symmetry": "Ag", "relative_intensity": null, "raman_active": true, "kinetic_energy": "O 84%, Se 16%", "motion": "bends SeO₃ groups"}, {"frequency_cm-1": 670, "symmetry": "Au", "relative_intensity": 100, "raman_active": false, "kinetic_energy": "O 83%, Se 17%", "motion": "stretches Se–O antisymmetrically"}, {"frequency_cm-1": 727, "symmetry": "Ag", "relative_intensity": null, "raman_active": true, "kinetic_energy": "O 86%", "motion": "stretches Se–O antisymmetrically"}, {"frequency_cm-1": 777, "symmetry": "Ag", "relative_intensity": null, "raman_active": true, "kinetic_energy": "O 83%, Se 16%", "motion": "stretches Se–O antisymmetrically"}, {"frequency_cm-1": 781, "symmetry": "Au", "relative_intensity": 71, "raman_active": false, "kinetic_energy": "O 87%", "motion": "stretches Se–O antisymmetrically"}, {"frequency_cm-1": 852, "symmetry": "Au", "relative_intensity": 10, "raman_active": false, "kinetic_energy": "O 90%", "motion": "stretches Se–O symmetrically"}, {"frequency_cm-1": 862, "symmetry": "Ag", "relative_intensity": null, "raman_active": true, "kinetic_energy": "O 92%", "motion": "stretches Se–O symmetrically"}]}, "ground_state": {"method": "r²SCAN", "program": "dft", "energy_above_hull_meV_per_atom": 0, "magnetic_order": "none"}, "notes_on_the_results": {"notes": ["The Born charges, as means over directions and each element's atoms, are 1.23 for Rb, 3.80 for Y, 2.59 for Se, −1.16 for Cl and −1.77 for O. A line's dipole needn't follow from the mean Born charges, since their principal values run from 1.29 to 3.70 for Se, from −1.69 to −0.78 for Cl and from −3.14 to −0.70 for O."]}, "run_times": {"this_property": ["r²SCAN DFPT Γ-point phonons, permittivity and Born charges with their ground state (16 atoms, 30 k-points, further k-points of its own for the field's response): 38 s on 16 vCPUs (AMD EPYC)."]}}